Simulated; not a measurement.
{"formula": "SrAu2Sn2", "space_group": "C2/m", "property": "orbital make-up of the electronic states", "method": {"name": "r²SCAN, with Löwdin's projections of the states", "program": "our DFT code", "known_error": "In our tests on 61 crystals, our DFT code and VASP agreed within 0.05 eV on a centre and 1 point on a share nine times in ten, but another choice of orbitals often changes a share by 10 to 60% of itself, and typically moves a centre by 0.1 eV, or by 0.3 for an early metal's d and 0.7 for a metal's p."}, "notes": ["Our DFT code projects the states on free atoms' orbitals, made orthogonal by Löwdin's method, and our own script averages over energy, so counts and shares are approximate.", "A shell's centre is the mean energy of the middle 80% of its filled states, over all its element's atoms, and its marks are the means around their 10% and 90% points. Its count includes its share of the bonds, so a formally empty shell has one too.", "Energies are from the Fermi level, and states are counted down to −12 eV, or −17 for Sn 5s and Sn 5p. A shell may have gaps between its marks, so its centre is a mean and needn't be a level. Weight in a distant band can pull a mark far out, and the centre too.", "Densities of states are of both spins, and are converged to about 5%, except beside narrow peaks and in dips. Those at the Fermi level are averaged over about 0.1 eV, so beside a steep edge they take in its tail.", "The rest of the states lies in shells that aren't named, such as most elements' outer s, or in no orbital, as between the atoms. Most metals' empty p shells aren't projected on, so their neighbours' counts and shares take in part of that weight.", "The empty d shell of Sr is projected on for the shares, and not for the counts.", "The d shell of Sr is wide enough to take in part of the neighbours' states, so its weight at the Fermi level can be too high.", "These states are calculated without spin–orbit coupling, which would split Au 5d and Sn 5p."], "caution": "The crystal's structure or ground state is in some doubt; see the notes after the results.", "values": {"filled_shells": {"Au 5d": {"electrons_per_atom": 9.7, "centre_eV": -4.93, "lower_mark_eV": -6.0, "upper_mark_eV": -3.6}, "Sn 5s": {"electrons_per_atom": 1.6, "centre_eV": -7.52, "lower_mark_eV": -9.7, "upper_mark_eV": -2.0}, "Sn 5p": {"electrons_per_atom": 3.2, "centre_eV": -3.03, "lower_mark_eV": -6.5, "upper_mark_eV": -0.5}}, "states_at_the_fermi_level_per_eV_per_atom": 0.38, "mean_states_per_eV_per_atom_in_ranges_from_the_fermi_level": {"−1.5 to 0 eV": 0.44, "−0.3 to 0 eV": 0.4, "0 to 0.3 eV": 0.39, "0 to 1.5 eV": 0.27}, "shares_at_the_fermi_level_percent": {"Sn 5p": 50, "Sr 4d": 19, "Au 5d": 11, "Sn 5s": 5, "the rest": 16}, "states_at_the_fermi_level_per_eV_per_atom_of_its_element": {"Sr 4d": 0.36, "Au 5d": 0.1, "Sn 5s": 0.051, "Sn 5p": 0.48}}, "structure": {"cell": {"a": 6.757, "b": 6.912, "c": 6.276, "beta": 119.43}, "sites": [["Sr", "2a", 0, 0, 0], ["Au", "4h", 0, 0.21, 0.5], ["Sn", "4i", 0.4021, 0, 0.7366]], "relaxed_in": "r²SCAN", "starting_structure": "a calculated one from the Alexandria database"}, "ground_state": {"method": "r²SCAN", "program": "our DFT code", "energy_above_hull_meV_per_atom": 28, "magnetic_order": "none"}, "notes_on_the_results": {"notes": ["Within 1.5 eV of the Fermi level the density of states, per eV and atom and averaged over about 0.1 eV, is highest (0.47) at −0.85 eV. Within 1.5 eV of the Fermi level it is lowest (0.10) at +1.45 eV.", "The remaining notes are on the crystal's structure and ground state.", "The crystal lies 28 meV per atom above another structure of this formula, one from the Materials Project in space group P4/nmm."]}, "run_times": {"this_property": ["Our DFT code, r²SCAN single point with density of states, 2 runs (5 atoms, 448 k-points, 2,700-point k-mesh for the density of states): 25 to 26 s each on 16 vCPUs (Intel Xeon).", "Of these, the runs added for the analysis of the shells (methods run: r²SCAN) used 6.9 vCPU-minutes.", "Of these, the runs added for the analysis of the Fermi level (methods run: r²SCAN) used 6.7 vCPU-minutes.", "A calculation may also rest on runs that weren't added for it."]}}